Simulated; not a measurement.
{"formula": "CaMn2O4", "space_group": "Pbcm", "property": "sound speeds, the Debye temperature, and rough estimates of the thermal conductivity", "method": {"name": "Christoffel's equation for sound, starting from the crystal as relaxed in BEEF-vdW", "program": "VASP 6.6.1", "run_in": "BEEF-vdW", "by_quantity": ["Debye temperature, longitudinal speed of sound, transverse speed of sound: BEEF-vdW, from the elastic constants"], "in_general": "The elastic constants, from strained cells in the ground state's own method, give the speeds and the Debye temperature. Cahill's model gives the conductivity of a glass, and Slack's formula a rough one for the crystal, with no scattering calculated and the anharmonicity guessed from Poisson's ratio. In our test on 51 measured crystals, with r²SCAN's elastic constants, Slack's was typically off by a factor of 2.6, either way. The ground state's own program gives the stresses. Our own scripts fit the elastic constants to them, and apply the published formulas."}, "values": {"longitudinal_sound_speed_of_a_polycrystal_in_km/s": 6.2, "shear_sound_speed_of_a_polycrystal_in_km/s": 3.72, "Debye_mean_of_the_sound_speeds_in_km/s": 4.05, "highest_sound_speed_in_any_direction_in_km/s": 7.84, "lowest_sound_speed_in_any_direction_in_km/s": 3.25, "acoustic_impedance_of_a_polycrystal_in_MRayl": 27.4, "Debye_temperature_from_the_elastic_constants_in_K": 535, "least_lattice_thermal_conductivity_at_300_K_by_Cahill's_model_in_W/(m_K)": 1.24, "lattice_thermal_conductivity_at_300_K_by_Slack's_formula_in_W/(m_K)": 6.7}, "structure": {"cell": {"a": 3.252, "b": 10.146, "c": 9.757}, "sites": [["Ca", "4d", 0.1581, 0.1491, 0.25], ["Mn", "8e", 0.3198, 0.6139, 0.568], ["O", "4c", 0.0565, 0.25, 0], ["O", "4d", 0.3286, 0.8163, 0.25], ["O", "8e", 0.3219, 0.5312, 0.1081]], "relaxed_in": "BEEF-vdW", "starting_structure": "a measured one from the Crystallography Open Database"}, "notes_on_the_results": {"notes": ["Sound, from the elastic constants by VASP's BEEF-vdW: in a polycrystal 6.20 km/s lengthwise and 3.72 in shear, from a bulk modulus of 88.6 GPa, a shear modulus of 60.9 GPa and a density of 4.41 g/cm³. Its acoustic impedance is 27.4 MRayl.", "The three waves' speeds in km/s are 5.47, 3.32 and 3.25 along a; 6.00, 4.32 and 3.25 along b; 7.84, 4.32 and 3.32 along c. Over all directions they range from 3.25 to 7.84.", "Debye temperature: 535 K, from a mean speed of 4.05 km/s, which is over the single crystal's directions and weights the slowest waves most.", "Cahill's model gives 1.24 W/(m K) at 300 K for the conductivity that its lattice would have as a glass, which is roughly the least that it could have.", "Slack's formula gives 6.7 W/(m K) at 300 K, for 28 atoms in the primitive cell and a Grüneisen parameter of 1.37, which is only guessed from Poisson's ratio, 0.22. No scattering of phonons was calculated."]}, "run_times": {"this_calculation": ["The learned potential PET-OMat, finite-difference Hessian to precondition DFT's relaxation, 7 runs (56 atoms): 16 to 19 s each on 4 vCPUs (AMD EPYC), summing to 2.0 min.", "VASP, BEEF-vdW relaxation in a fixed cell for the elastic constants, 7 runs (56 atoms, 45 k-points, spin-polarised): from 55 min (2 steps) to 2.6 h (9 steps) on 32 vCPUs, summing to 14 h.", "Together these used 442 vCPU-hours."]}}